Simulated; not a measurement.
{"defect": "N in place of O", "place": "1.7 Å into the amorphous Al₂SiO₅ from interface 2, the N face, (000-1), of GaN under Al₂SiO₅", "stack": "Al₂SiO₅ on GaN(0001)", "series": ["N on the O site of amorphous Al₂SiO₅ in a stack of Al₂SiO₅ on GaN(0001), by its depth at interface 2, the N face, (000-1), of GaN under Al₂SiO₅"], "model": "The clean cell has 275 atoms and is 11.5 × 11.5 Å in the plane. It repeats 13 Å of GaN and 11 Å of amorphous Al₂SiO₅, with no vacuum. The cell is a periodic stack of 13 Å of GaN(0001), at its own r²SCAN lattice in the plane, and 11 Å of amorphous Al₂SiO₅, of about 2.8 g/cm³. The channel's two faces have 14 Ga–O, 7 N–Al, 5 N–Si, 3 N–H and 1 Ga–H bonds. The film has just enough oxygen to close every shell. The learned potentials NEP89 and PET-MAD melted the film and cooled it over about 110 ps, with restraints that kept the faces' chosen bonds, the layers and a small dipole, and kept it from crystallising. It was chosen from several such quenches for a clean gap and a weak field in the channel, in r²SCAN. r²SCAN made and undid 12 defects in it, to let it settle, and relaxed its atoms and its period. A real interface has many local structures, and this is only one model.", "method": "Plane-wave PAW DFT in our DFT code, with waves that fade out about a cutoff of 510 eV and end at 561, the one k-point (¼, ¼, ¼) and 0.01 eV of Gaussian smearing. The meta-GGA r²SCAN and the screened hybrid HSE06 each relaxed all the atoms, at a fixed lattice. The learned potential PET-MAD, which knows no charge, relaxed 98 starts near this site and proposed 17 forms. Rough neutral single points, and then the relaxed states' orbitals, suggested which charges could be stable with the Fermi level between about -0.9 and 4.8 eV on HSE06's scale below. No charge past ±4 was tried, nor past ±2 in a cell that differs from the clean one only by an O atom or an added H. This case is an exception, as its search went on to +5. r²SCAN relaxed the likeliest forms, and some that were built by rule, with the charge +5, +3, +2, +1, 0 or −1. In each charge that it held, it also relaxed any new form among the lowest two that another learned potential found from those forms and 32 or more distortions. That search had two rounds, whose starts and forms are counted together, repeats included. The second had more and other distortions, and handed up to twice as many forms to r²SCAN. HSE06 relaxed the lowest of them and further starts, with the charge +3, +2, +1, 0 or −1. Each charge's lowest state was then solved again, in every functional, with a free spin and a search for lower electronic states. A charge counts only if it stays at the defect. Its periodic images are removed by this study's own solution of Komsa and Pasquarello's model, with a Gaussian charge and a fitted dipole between layers of calculated permittivity, lined up at the far atoms. As a check, HSE06 relaxed each state again in a cell of twice the area, without that search. A layer's band edges are calculated apart, in the same functional on a k-mesh, and lined up by the potential at its inner atoms. They are the bulk material's, and lack a thin layer's confinement, though a monolayer's are those of the lone sheet. A crystal's have r²SCAN's shift from spin–orbit coupling, which nothing else has, and a glass's lie in the tails of its bands. No energy has vibrations or temperature.", "known_errors": "Against 10 measured levels of dangling bonds at Si and SiC under SiO₂, HSE06 was 0.58 eV off on average (28% of the gap). That failed our check, as it did no better between like cases than predicting no change. On Si its +1/0 levels were on average 0.31 eV too low (28%), and its 0/−1 levels 0.13 eV too high (12%). On SiC those of a C adatom over a second-layer C, which may not be the measured centre, were 2.01 eV too high (62%). On the hollow site, which was tried afterwards, its +1/0 level was 0.43 eV too low (13%), and its 0/−1 level 0.92 eV too high (28%). Against 46 measured levels of main-group defects in bulk crystals, placed in the middle of such stacks' channels, HSE06 gave a value for 43, and was 0.13 eV off on average (7% of the gap). That missed our marks, but beat predicting no change between like cases. Against 24 measured levels of transition metals placed likewise, HSE06 was 0.18 eV off on average (13% of the gap). That passed our check. Against 9 measured levels in insulators, which are less surely assigned, HSE06 gave a value for 7, and was 0.54 eV off on average (8% of the insulator's calculated gap), mostly too low. That missed our marks, but beat predicting no change between like cases. Against 36 measured valence offsets at insulators, HSE06 was 0.73 eV off on average (36% of their size), mostly too low. That missed our marks, but beat predicting no change between like cases. HSE06's isotropic hyperfine couplings were a median of 22% from 9 measured ones. That missed our marks, but beat predicting no change between like cases. A 4×4 k-mesh moved r²SCAN's formation energies of seven defects by up to 0.03 eV (about 1%) in a stack on Si that is 12 Å wide, and a Si vacancy's by 0.18 eV (about 5%) in one of 11 Å. The search for forms had one round unless the method says two, and it can miss a lower one, above all in a glass. After one round, a harder search put some charge over 0.1 eV lower in r²SCAN in 18 of 70 random defects, by 0.55 eV on average (19% of those formation energies) and up to 1.3. After two, a third round did so in 8 of 50 others, by 0.47 eV on average (23% of those formation energies) and up to 1.0. A state with fewer than two unpaired electrons had our DFT code's light search for lower electronic states, and its standard one lowered none of 180 such states. In 139 defects, VASP's r²SCAN levels on the same structures differed by 0.02 eV on average (0.8% of the first layer's HSE06 gap).", "notes": ["In r²SCAN the search found a lower electronic state for charge +3, whose energy is given without a relaxation of its own.", "In HSE06's charge +3, +2 and +1 the stack has rebonded well beyond the defect, and an atom over 5 Å away has moved by over 1 Å. Its energy and levels include that rearrangement.", "In HSE06's charge +3, +2 and +1 the defect's rebonding has left Si275 short of a bond, about 4 Å away and 1.1 Å into the amorphous Al₂SiO₅ from interface 2, the N face, (000-1), of GaN under Al₂SiO₅. A carrier on such an atom counts as staying at the defect, but the place given and the model of the images don't follow it there. ", "The defect may have further levels in its own layer's wider gap, since a charge whose orbital lies in the bands of GaN can't be kept on it here.", "A level within about 1 eV of an edge of amorphous Al₂SiO₅ may be that of a carrier which the glass traps by itself, beside the defect.", "At a level outside the gap of GaN, one of the two charges would in time give its carrier to those bands. It stays at the defect here, since this thin cell's gap is wider or its own atoms hold it.", "In the cell of twice the area, the stack rearranged far from the defect in charge +3, +2 and +1, so that gives no check."], "conventions": "Edges, levels and orbitals count from each functional's own valence edge of GaN, where that layer comes nearest to the defect. A formation energy has the Fermi level there, and exchanges atoms with N₂ molecules and O₂ molecules. Atoms keep their numbers in the clean stack. The near atoms' places count from the defect's centre, with z across the layers. Each is at its periodic image nearest that, so a bond may cross the cell's edge. An IAO charge is an atom's charge in our DFT code's intrinsic atomic orbitals. A distortion includes any shift of whole layers against each other, which so small a cell can exaggerate.", "the_site_in_the_clean_stack_in_HSE06": {"atoms": [{"atom": "O186", "bonds_angstrom": ["Si 1.653", "Al 1.810", "Al 1.865"], "bond_angles_degrees": [101.0, 107.2, 134.1], "iao_charge": -0.88}]}, "band_edges_eV": {"HSE06": {"GaN": {"valence": 0.0, "conduction": 3.21}, "amorphous Al₂SiO₅": {"valence": -0.92, "conduction": 4.79}}, "HISS": {"GaN": {"valence": 0.0, "conduction": 4.06}, "amorphous Al₂SiO₅": {"valence": -1.17, "conduction": 5.59}}, "TASK": {"GaN": {"valence": 0.0, "conduction": 3.11}, "amorphous Al₂SiO₅": {"valence": -0.74, "conduction": 5.78}}, "r²SCAN": {"GaN": {"valence": 0.0, "conduction": 2.36}, "amorphous Al₂SiO₅": {"valence": -0.68, "conduction": 3.93}}, "G₀W₀ from HSE06, in the bulk crystal, on HSE06's scale, with no like correction to the defect's levels": {"known_error": "G₀W₀'s edges aren't shown to be better than the hybrids'. It has no vertex terms or vibrations, its gap of Si is 1.41 eV, or 26% over the 1.12 measured at room temperature, and a start from r²SCAN made seven crystals' gaps 6 to 15% narrower.", "GaN": {"valence": -0.8, "conduction": 3.11}}}, "lowest held charges as the Fermi level rises through the gap of GaN": {"HSE06": ["+2", "−1"], "HISS": ["+2", "−1"], "TASK": ["+2", "−1"], "r²SCAN": ["+2", "−1"]}, "charge_transition_levels": [{"charges": "+3/+2", "eV": {"HSE06": -0.69, "HISS": -0.61, "TASK": -1.05}, "against GaN": {"under the valence edge": ["HSE06", "HISS", "TASK", "r²SCAN"]}, "in_HSE06": {"both_charges_can_be_the_lowest": true, "mass_weighted_distortion_angstrom_root_u": 7.2, "note": "The two charges differ in their bonds, so the distortion and any relaxation energy include that rebonding, which may have a barrier.", "note_on_the_distortion": "Its largest move is O247's, about 7 Å from the defect, and may be a rearrangement of the stack's own. The atoms within 5 Å of the defect give 3.1 Å√u.", "from the edges of GaN, eV": {"over_valence": -0.69, "under_conduction": 3.9}, "from the edges of amorphous Al₂SiO₅, eV": {"over_valence": 0.23, "under_conduction": 5.48}, "at the fixed atoms of charge +3": {"vertical_level_eV": 0.99, "relaxation_energy_eV": 1.68}}}, {"charges": "+2/+1", "eV": {"HSE06": 1.31, "HISS": 1.72, "TASK": 0.61, "r²SCAN": 0.66}, "against GaN": {"in the gap": ["HSE06", "HISS", "TASK", "r²SCAN"]}, "in_HSE06": {"both_charges_can_be_the_lowest": false, "note": "The two charges differ in their bonds, so the distortion and any relaxation energy include that rebonding, which may have a barrier.", "from the edges of GaN, eV": {"over_valence": 1.31, "under_conduction": 1.91}, "from the edges of amorphous Al₂SiO₅, eV": {"over_valence": 2.23, "under_conduction": 3.49}, "at the fixed atoms of charge +2": {"vertical_level_eV": 3.02, "relaxation_energy_eV": 1.71}, "at the fixed atoms of charge +1": {"vertical_level_eV": -0.2, "relaxation_energy_eV": 1.51}}}, {"charges": "+2/−1", "eV": {"HSE06": 0.89, "HISS": 1.23, "TASK": 0.28, "r²SCAN": 0.26}, "against GaN": {"in the gap": ["HSE06", "HISS", "TASK", "r²SCAN"]}, "in_HSE06": {"both_charges_can_be_the_lowest": true, "note": "The two charges differ in their bonds, so the distortion and any relaxation energy include that rebonding, which may have a barrier.", "from the edges of GaN, eV": {"over_valence": 0.89, "under_conduction": 2.32}, "from the edges of amorphous Al₂SiO₅, eV": {"over_valence": 1.82, "under_conduction": 3.9}}}, {"charges": "+1/0", "eV": {"HSE06": 0.96, "HISS": 1.16, "TASK": 0.45, "r²SCAN": 0.24}, "against GaN": {"in the gap": ["HSE06", "HISS", "TASK", "r²SCAN"]}, "in_HSE06": {"both_charges_can_be_the_lowest": false, "note": "The two charges differ in their bonds, so the distortion and any relaxation energy include that rebonding, which may have a barrier.", "from the edges of GaN, eV": {"over_valence": 0.96, "under_conduction": 2.25}, "from the edges of amorphous Al₂SiO₅, eV": {"over_valence": 1.88, "under_conduction": 3.83}}}, {"charges": "0/−1", "eV": {"HSE06": 0.41, "HISS": 0.82, "TASK": -0.2, "r²SCAN": -0.11}, "against GaN": {"in the gap": ["HSE06", "HISS"], "under the valence edge": ["TASK", "r²SCAN"]}, "in_HSE06": {"both_charges_can_be_the_lowest": false, "mass_weighted_distortion_angstrom_root_u": 1.9, "from the edges of GaN, eV": {"over_valence": 0.41, "under_conduction": 2.8}, "from the edges of amorphous Al₂SiO₅, eV": {"over_valence": 1.34, "under_conduction": 4.38}, "at the fixed atoms of charge 0": {"vertical_level_eV": 1.59, "relaxation_energy_eV": 1.18}, "eV in a cell of twice the area": 0.52}}], "U = E(q+1) + E(q−1) − 2E(q), in eV, by q": {"+2": {"HSE06": 1.99, "HISS": 2.33, "TASK": 1.66, "r²SCAN": 1.3}, "+1": {"HSE06": -0.35, "HISS": -0.56, "TASK": -0.16, "r²SCAN": -0.42}, "0": {"HSE06": -0.54, "HISS": -0.34, "TASK": -0.65, "r²SCAN": -0.34}}, "charge_states": [{"charge": "+3", "in_HSE06": {"net_spin_moment_mu_B": 0, "atoms": [{"atom": "N276", "bonds_angstrom": {"O233": 1.221, "Si205": 1.85, "Al220": 2.179}, "bond_angles_degrees": [112.8, 118.1, 127.2], "iao_charge": -0.08}, {"atom": "O171", "bonds_angstrom": {"Al253": 1.769, "Si179": 1.779, "Al230": 2.007}, "bond_angles_degrees": [108.9, 121.3, 129.7], "iao_charge": -0.87, "iao_charge_in_the_clean_stack": -0.88}, {"atom": "Al174", "bonds_angstrom": {"O270": 1.674, "O266": 1.805, "O211": 1.816, "O250": 2.079}, "bond_angles_degrees": [80.4, 92.6, 112.5, 117.6, 119.4, 123.4], "iao_charge": 1.41, "iao_charge_in_the_clean_stack": 1.35}, {"atom": "O191", "bonds_angstrom": {"Si205": 1.624, "Al184": 1.925, "Al230": 1.935}, "bond_angles_degrees": [96.3, 128.0, 128.1], "iao_charge": -0.85, "iao_charge_in_the_clean_stack": -0.89}, {"atom": "Si275", "bonds_angstrom": {"O264": 1.593, "O257": 1.643, "O274": 1.721, "N7": 1.803}, "bond_angles_degrees": [87.7, 100.6, 103.6, 109.7, 112.9, 140.3], "iao_charge": 1.64, "iao_charge_in_the_clean_stack": 1.68}, {"atom": "Si205", "bonds_angstrom": {"O213": 1.57, "O191": 1.624, "N6": 1.678, "N276": 1.85}, "bond_angles_degrees": [89.9, 109.0, 109.6, 109.8, 117.1, 117.9], "iao_charge": 1.63, "iao_charge_in_the_clean_stack": 1.66}, {"atom": "O233", "bonds_angstrom": {"N276": 1.221, "Al223": 1.931}, "bond_angles_degrees": [116.3], "iao_charge": -0.18, "iao_charge_in_the_clean_stack": -0.86}, {"atom": "Al230", "bonds_angstrom": {"O251": 1.777, "O266": 1.829, "O274": 1.851, "O191": 1.935, "O171": 2.007}, "iao_charge": 1.33, "iao_charge_in_the_clean_stack": 1.33}], "new_bonds_angstrom": {"O171–Al230": 2.01, "O191–Si205": 1.62, "Si205–N276": 1.85, "O217–Al271": 1.95, "Al220–N276": 2.18, "O233–N276": 1.22}, "broken_bonds_angstrom": {"O171–Al174": 3.0, "O191–Si275": 2.85, "Si205–O233": 2.58, "Al230–O233": 2.93, "Al246–O260": 2.58, "O254–Al271": 3.36}, "largest_move_of_a_host_atom_angstrom": {"within 5 Å": 1.49, "beyond": 1.1}, "localised_orbitals": [{"eV": 0.27, "spin": "both", "filling": 0.0, "share_on_the_near_atoms": 0.97, "largest_shares": {"N276": 0.5, "O233": 0.31}}], "included_correction_for_periodic_images_eV": 0.92, "near_atoms_angstrom": {"N276": [-0.02, 0.29, 0.21], "O233": [-0.29, 0.85, -0.84], "Al220": [-0.98, -1.61, 0.65], "Si205": [1.49, 0.99, 1.03], "O213": [2.34, -0.21, 0.48], "Al223": [-0.61, -0.3, -2.36], "O236": [-0.9, -1.83, -1.6], "O242": [0.69, -2.53, 0.4], "O204": [-2.55, -0.8, 0.44], "O254": [0.95, 0.01, -2.83], "N9": [-0.93, -1.26, 2.58], "O191": [1.92, 2.37, 0.28], "Al181": [2.29, -1.93, 0.79], "N6": [1.23, 1.08, 2.68], "H166": [-2.02, 1.78, 1.68], "Ga27": [0.77, -0.81, 3.33], "Al230": [1.75, 2.81, -1.6], "O202": [-1.64, 0.69, -3.25], "Si179": [2.51, -0.35, -2.71], "O171": [2.93, 1.23, -2.0], "O200": [2.8, -1.7, -1.87], "O274": [0.33, 3.83, -1.0], "Si275": [0.03, 4.47, 0.57], "N7": [0.26, 4.04, 2.31], "O257": [-1.55, 4.59, 0.15], "O266": [1.72, 3.04, -3.41], "Al184": [3.48, 3.45, 0.61], "O251": [3.04, 3.98, -1.23], "Al253": [4.6, 1.67, -1.65], "O264": [1.15, -5.56, 0.53], "Al174": [3.32, 3.19, -4.24], "O250": [5.03, 2.84, -3.11], "O270": [3.82, 2.17, -5.47], "O211": [3.98, 4.88, -4.16]}}}, {"charge": "+2", "formation_energy_eV": {"HSE06": 2.59, "HISS": 2.0, "r²SCAN": 3.9}, "in_HSE06": {"net_spin_moment_mu_B": 1, "atoms": [{"atom": "N276", "bonds_angstrom": {"O233": 1.332, "Si205": 1.774, "Al220": 2.094}, "bond_angles_degrees": [106.7, 121.4, 126.0], "iao_charge": -0.33}, {"atom": "O233", "bonds_angstrom": {"N276": 1.332, "Al223": 1.816}, "bond_angles_degrees": [113.5], "iao_charge": -0.41, "iao_charge_in_the_clean_stack": -0.86}, {"atom": "O171", "bonds_angstrom": {"Si179": 1.761, "Al253": 1.775, "Al230": 1.973}, "bond_angles_degrees": [110.2, 116.8, 131.6], "iao_charge": -0.87, "iao_charge_in_the_clean_stack": -0.88}, {"atom": "Al174", "bonds_angstrom": {"O270": 1.655, "O266": 1.812, "O211": 1.828, "O250": 2.029}, "bond_angles_degrees": [81.6, 100.4, 111.5, 113.3, 119.3, 123.2], "iao_charge": 1.4, "iao_charge_in_the_clean_stack": 1.35}, {"atom": "O191", "bonds_angstrom": {"Si205": 1.648, "Al184": 1.893, "Al230": 1.92}, "bond_angles_degrees": [98.1, 122.7, 129.0], "iao_charge": -0.86, "iao_charge_in_the_clean_stack": -0.89}, {"atom": "Si275", "bonds_angstrom": {"O264": 1.596, "O257": 1.628, "O274": 1.724, "N7": 1.814}, "bond_angles_degrees": [88.8, 100.3, 102.0, 110.8, 112.2, 141.8], "iao_charge": 1.64, "iao_charge_in_the_clean_stack": 1.68}, {"atom": "Si205", "bonds_angstrom": {"O213": 1.581, "O191": 1.648, "N6": 1.709, "N276": 1.774}, "bond_angles_degrees": [102.2, 109.5, 109.6, 109.7, 112.4, 112.9], "iao_charge": 1.62, "iao_charge_in_the_clean_stack": 1.66}, {"atom": "Al212", "bonds_angstrom": {"O249": 1.724, "O160": 1.762, "O161": 1.765, "O164": 1.783}, "bond_angles_degrees": [100.7, 102.1, 106.9, 109.2, 111.9, 125.7], "iao_charge": 1.36, "iao_charge_in_the_clean_stack": 1.32}], "new_bonds_angstrom": {"O171–Al230": 1.97, "O191–Si205": 1.65, "Si205–N276": 1.77, "O217–Al271": 1.98, "Al220–N276": 2.09, "O233–N276": 1.33}, "broken_bonds_angstrom": {"O171–Al174": 3.02, "O191–Si275": 2.82, "Si205–O233": 2.51, "Al212–O247": 3.02, "Al230–O233": 2.62, "O254–Al271": 3.26}, "largest_move_of_a_host_atom_angstrom": {"within 5 Å": 1.28, "beyond": 1.07}, "hirshfeld_spins": {"N276": 0.56, "O233": 0.29}, "hyperfine_couplings_MHz": [{"atom": "O233", "isotope": "O-17", "isotropic": -41.3, "principal_values": [-148.7, 10.9, 13.9]}, {"atom": "N276", "isotope": "N-14", "isotropic": 35.3, "principal_values": [0.0, 1.4, 104.7]}, {"atom": "Si205", "isotope": "Si-29", "isotropic": 19.8, "principal_values": [17.0, 20.4, 21.9]}, {"atom": "O213", "isotope": "O-17", "isotropic": -5.9, "principal_values": [-21.0, 1.7, 1.8]}], "localised_orbitals": [{"eV": 2.35, "spin": "down", "filling": 0.0, "share_on_the_near_atoms": 0.96, "largest_shares": {"N276": 0.53, "O233": 0.27}}], "included_correction_for_periodic_images_eV": 0.32, "near_atoms_angstrom": {"N276": [-0.03, 0.37, 0.22], "O233": [-0.11, 0.96, -0.97], "Al220": [-0.95, -1.47, 0.59], "Si205": [1.45, 0.97, 0.99], "Al223": [-0.43, -0.2, -2.33], "O236": [-0.8, -1.76, -1.6], "O213": [2.51, -0.14, 0.59], "O242": [0.73, -2.46, 0.41], "O204": [-2.6, -0.83, 0.45], "N9": [-0.93, -1.23, 2.58], "O191": [1.88, 2.41, 0.31], "Al181": [2.3, -1.85, 0.85], "N6": [1.22, 1.09, 2.68], "H166": [-2.0, 1.79, 1.68], "O254": [1.04, -0.12, -3.14], "Ga27": [0.76, -0.77, 3.33], "Al230": [1.67, 2.79, -1.56], "O171": [2.85, 1.25, -1.92], "O202": [-1.56, 0.67, -3.26], "Si179": [2.57, -0.27, -2.76], "O200": [2.88, -1.67, -2.02], "O274": [0.31, 3.93, -1.02], "Si275": [0.01, 4.51, 0.58], "N7": [0.26, 4.07, 2.32], "O257": [-1.57, 4.59, 0.22], "O266": [1.7, 3.02, -3.41], "Al184": [3.43, 3.45, 0.61], "Al253": [1.7, -1.63], "O264": [1.15, -5.52, 0.55], "Al174": [3.32, 3.15, -4.23], "O250": [5.0, 2.84, -3.14], "O270": [3.7, 2.34, -5.62], "O211": [3.94, 4.87, -4.19], "O249": [2.85, -5.33, -5.93], "O161": [1.42, -3.5, -7.99], "Al212": [2.49, -4.83, -7.54], "O160": [1.41, 5.14, -8.21], "O164": [4.1, -4.44, -8.18]}}, "higher_forms_without_the_electronic_search": {"r²SCAN": [{"eV_higher": 0.12, "net_spin_moment_mu_B": 1, "new_bonds_angstrom": {"O171–Al230": 2.01, "O191–Si205": 1.65, "Si205–N276": 1.77, "O217–Al271": 1.98, "Al220–N276": 2.09, "O233–N276": 1.35}, "broken_bonds_angstrom": {"O171–Al174": 2.95, "O191–Si275": 2.84, "Si205–O233": 2.52, "Al230–O233": 2.6, "Al246–O260": 2.54, "O254–Al271": 3.23}}, {"eV_higher": 0.76, "net_spin_moment_mu_B": 1, "new_bonds_angstrom": {"O191–Si205": 1.67, "Si205–N276": 1.79, "O217–Al271": 2.02, "Al220–N276": 2.29, "Al223–N276": 1.98, "O233–N276": 1.34}, "broken_bonds_angstrom": {"O191–Si275": 2.93, "Si205–O233": 2.54, "Al223–O233": 2.64, "Al230–O233": 3.42, "O254–Al271": 3.59}}]}}, {"charge": "+1", "formation_energy_eV": {"HSE06": 3.89, "HISS": 3.71, "r²SCAN": 4.56}, "in_HSE06": {"net_spin_moment_mu_B": 0, "atoms": [{"atom": "N276", "bonds_angstrom": {"O233": 1.528, "Si205": 1.707, "Al220": 2.093}, "bond_angles_degrees": [94.8, 117.8, 121.7], "iao_charge": -0.66}, {"atom": "O171", "bonds_angstrom": {"Si179": 1.745, "Al253": 1.762, "Al230": 2.021}, "bond_angles_degrees": [112.4, 118.7, 128.5], "iao_charge": -0.87, "iao_charge_in_the_clean_stack": -0.88}, {"atom": "Al174", "bonds_angstrom": {"O270": 1.662, "O266": 1.813, "O211": 1.846, "O250": 2.014}, "bond_angles_degrees": [81.5, 101.2, 109.6, 113.1, 120.7, 123.8], "iao_charge": 1.39, "iao_charge_in_the_clean_stack": 1.35}, {"atom": "O191", "bonds_angstrom": {"Si205": 1.667, "Al184": 1.83, "Al230": 1.895}, "bond_angles_degrees": [103.4, 112.5, 133.8], "iao_charge": -0.87, "iao_charge_in_the_clean_stack": -0.89}, {"atom": "Si275", "bonds_angstrom": {"O264": 1.599, "O257": 1.63, "O274": 1.705, "N7": 1.818}, "bond_angles_degrees": [89.6, 100.2, 102.5, 110.6, 110.9, 141.6], "iao_charge": 1.65, "iao_charge_in_the_clean_stack": 1.68}, {"atom": "Si205", "bonds_angstrom": {"O213": 1.597, "O191": 1.667, "N276": 1.707, "N6": 1.74}, "bond_angles_degrees": [105.6, 108.4, 109.0, 109.1, 110.6, 113.9], "iao_charge": 1.6, "iao_charge_in_the_clean_stack": 1.66}, {"atom": "O233", "bonds_angstrom": {"N276": 1.528, "Al223": 1.773, "Al230": 2.035}, "bond_angles_degrees": [107.2, 124.7, 125.9], "iao_charge": -0.58, "iao_charge_in_the_clean_stack": -0.86}, {"atom": "Al212", "bonds_angstrom": {"O249": 1.723, "O160": 1.766, "O161": 1.769, "O164": 1.786}, "bond_angles_degrees": [100.3, 101.7, 106.8, 108.0, 111.4, 128.1], "iao_charge": 1.36, "iao_charge_in_the_clean_stack": 1.32}], "new_bonds_angstrom": {"O171–Al230": 2.02, "O191–Si205": 1.67, "Si205–N276": 1.71, "O217–Al271": 2.0, "Al220–N276": 2.09, "O233–N276": 1.53}, "broken_bonds_angstrom": {"O171–Al174": 2.93, "O191–Si275": 2.85, "Si205–O233": 2.38, "Al212–O247": 2.95, "O239–Si269": 2.53, "O254–Al271": 3.26}, "largest_move_of_a_host_atom_angstrom": {"within 5 Å": 1.08, "beyond": 1.04}, "localised_orbitals": [{"eV": 0.31, "spin": "both", "filling": 1.0, "share_on_the_near_atoms": 0.95, "largest_shares": {"N276": 0.55, "O233": 0.23}}], "included_correction_for_periodic_images_eV": 0.01, "near_atoms_angstrom": {"N276": [-0.15, 0.58, 0.25], "O233": [0.23, 1.1, -1.14], "Al220": [-0.91, -1.34, 0.53], "Si205": [1.36, 0.96, 0.96], "Al223": [-0.28, -0.12, -2.31], "O236": [-0.74, -1.69, -1.6], "O242": [0.74, -2.42, 0.41], "O213": [2.51, -0.09, 0.61], "O204": [-2.65, -0.9, 0.46], "N9": [-0.94, -1.19, 2.57], "Al181": [2.29, -1.8, 0.86], "O191": [1.89, 2.42, 0.36], "H166": [-1.94, 1.78, 1.67], "N6": [1.21, 1.09, 2.68], "Al230": [1.54, 2.62, -1.49], "O254": [1.1, -0.23, -3.29], "Ga27": [0.75, -0.74, 3.33], "O202": [-1.5, 0.65, -3.25], "O171": [2.89, 1.19, -1.97], "Si179": [2.62, -0.31, -2.81], "O200": [2.92, -1.71, -2.04], "O274": [0.31, 3.97, -0.99], "Si275": [0.01, 4.55, 0.59], "N7": [0.25, 4.1, 2.34], "O266": [1.66, 2.96, -3.4], "Al184": [3.41, 3.41, 0.61], "O257": [-1.57, 4.67, 0.24], "Al253": [1.68, -1.6], "O264": [1.15, -5.49, 0.57], "Al174": [3.31, 3.11, -4.14], "O250": [5.03, 2.81, -3.12], "O270": [3.66, 2.38, -5.59], "O211": [3.94, 4.85, -4.15], "O249": [2.88, -5.36, -5.93], "O161": [1.41, -3.51, -8.0], "Al212": [2.49, -4.83, -7.52], "O160": [1.41, 5.14, -8.21], "O164": [4.1, -4.45, -8.18]}}, "higher_forms_without_the_electronic_search": {"r²SCAN": [{"eV_higher": 0.36, "net_spin_moment_mu_B": 0, "new_bonds_angstrom": {"O171–Al230": 2.07, "Al176–O236": 2.23, "O191–Si205": 1.72, "Si205–N276": 1.81, "O217–Al222": 2.23, "Al220–N276": 1.95, "Al223–N276": 1.85, "O233–N276": 1.55}, "broken_bonds_angstrom": {"O171–Al174": 2.97, "O191–Si275": 2.84, "Al220–O236": 2.63, "Al223–O233": 2.81, "Al230–O233": 3.25, "O239–Si269": 2.49, "Al246–O260": 2.67}}, {"eV_higher": 0.48, "net_spin_moment_mu_B": 0, "new_bonds_angstrom": {"O191–Si205": 1.74, "Si205–N276": 1.78, "O217–Al271": 2.06, "Al220–N276": 1.93, "Al223–N276": 1.89, "O233–N276": 1.55}, "broken_bonds_angstrom": {"O191–Si275": 2.99, "Al223–O233": 2.86, "Al230–O233": 3.21, "O239–Si269": 2.55, "O254–Al271": 3.48}}, {"eV_higher": 1.08, "net_spin_moment_mu_B": 0, "new_bonds_angstrom": {"Al176–O236": 2.09, "Al181–O200": 1.82, "Si205–N276": 1.84, "Al206–O249": 2.14, "Al220–N276": 1.86, "Al223–N276": 2.02, "O242–N276": 1.54}, "broken_bonds_angstrom": {"N12–Al181": 2.82, "O171–Al174": 2.48, "Al220–O236": 2.98, "Al220–O242": 2.55, "Al246–O260": 2.68}}]}}, {"charge": "0", "formation_energy_eV": {"HSE06": 4.85, "HISS": 4.87, "r²SCAN": 4.79}, "in_HSE06": {"net_spin_moment_mu_B": 1, "atoms": [{"atom": "N276", "bonds_angstrom": {"Si205": 1.745, "Al223": 1.887, "Al220": 1.974}, "bond_angles_degrees": [96.2, 126.2, 131.3], "iao_charge": -0.72}, {"atom": "O154", "bonds_angstrom": {"Si238": 1.586, "Ga139": 1.82}, "bond_angles_degrees": [154.0], "iao_charge": -0.86, "iao_charge_in_the_clean_stack": -0.85}, {"atom": "Al235", "bonds_angstrom": {"O157": 1.718, "O153": 1.791, "O203": 1.823, "O185": 1.871}, "bond_angles_degrees": [96.1, 103.2, 103.9, 110.4, 115.4, 123.6], "iao_charge": 1.34, "iao_charge_in_the_clean_stack": 1.32}, {"atom": "Al174", "bonds_angstrom": {"O270": 1.678, "O250": 1.821, "O266": 1.834, "O171": 1.842}, "bond_angles_degrees": [91.4, 103.1, 108.6, 113.1, 114.0, 124.5], "iao_charge": 1.38, "iao_charge_in_the_clean_stack": 1.35}, {"atom": "O211", "bonds_angstrom": {"Si215": 1.586, "Al261": 1.734}, "bond_angles_degrees": [130.0], "iao_charge": -0.93, "iao_charge_in_the_clean_stack": -0.88}, {"atom": "O219", "bonds_angstrom": {"Al261": 1.704, "Al178": 1.763}, "bond_angles_degrees": [133.2], "iao_charge": -0.94, "iao_charge_in_the_clean_stack": -0.91}, {"atom": "Al222", "bonds_angstrom": {"O263": 1.765, "O216": 1.816, "O267": 1.826, "O248": 1.851}, "bond_angles_degrees": [92.7, 99.1, 100.3, 103.3, 116.6, 139.6], "iao_charge": 1.38, "iao_charge_in_the_clean_stack": 1.36}, {"atom": "Al223", "bonds_angstrom": {"O202": 1.715, "O236": 1.736, "O254": 1.768, "N276": 1.887}, "bond_angles_degrees": [88.8, 93.3, 115.1, 116.4, 118.9, 126.5], "iao_charge": 1.34, "iao_charge_in_the_clean_stack": 1.37}], "new_bonds_angstrom": {"Si205–N276": 1.74, "Al206–O249": 2.09, "O213–Al253": 2.03, "Al220–N276": 1.97, "Al223–N276": 1.89, "Al231–O256": 2.14, "O233–Al253": 1.98}, "broken_bonds_angstrom": {"O154–Al235": 2.52, "Al174–O211": 2.96, "O219–Al222": 2.64, "Al223–O233": 3.24, "Al246–O260": 2.62, "O250–Al253": 3.41}, "largest_move_of_a_host_atom_angstrom": {"within 5 Å": 1.39, "beyond": 0.5}, "hirshfeld_spins": {"N276": 0.73}, "hyperfine_couplings_MHz": [{"atom": "N276", "isotope": "N-14", "isotropic": 27.4, "principal_values": [-11.8, -11.3, 105.2]}, {"atom": "Si205", "isotope": "Si-29", "isotropic": 31.7, "principal_values": [30.0, 32.1, 33.1]}, {"atom": "Al223", "isotope": "Al-27", "isotropic": -28.8, "principal_values": [-31.1, -30.2, -25.1]}, {"atom": "O242", "isotope": "O-17", "isotropic": -12.2, "principal_values": [-23.7, -6.6, -6.5]}], "localised_orbitals": [{"eV": 1.07, "spin": "down", "filling": 0.0, "share_on_the_near_atoms": 0.96, "largest_shares": {"N276": 0.7}}], "included_correction_for_periodic_images_eV": 0.0, "near_atoms_angstrom": {"N276": [0.0, 0.0, 0.0], "Si205": [1.43, 0.79, 0.6], "Al223": [-0.48, -0.21, -1.81], "Al220": [-1.0, -1.57, 0.67], "O236": [-0.91, -1.88, -1.61], "O233": [1.98, 1.6, -0.76], "O242": [0.75, -2.55, 0.4], "O204": [-2.58, -0.77, 0.45], "O213": [2.72, -0.25, 0.42], "N6": [1.23, 1.08, 2.33], "N9": [-0.96, -1.26, 2.6], "O254": [0.73, 0.1, -3.06], "Al181": [2.36, -2.0, 0.79], "H166": [-2.01, 1.82, 1.68], "O202": [-1.59, 0.76, -2.7], "Ga27": [0.76, -0.76, 3.22], "O200": [2.59, -1.62, -2.03], "O171": [3.27, 0.86, -2.75], "O266": [1.83, 2.99, -3.28], "O248": [-0.66, 2.9, -4.05], "O263": [-3.38, 2.51, -3.65], "Al174": [3.49, 2.37, -3.77], "Al222": [-2.29, 3.76, -4.25], "O216": [-2.12, 5.24, -3.22], "O250": [5.06, 3.06, -3.17], "O270": [3.64, 2.05, -5.41], "Al178": [-2.99, -5.0, -3.88], "O203": [-4.31, -2.31, -5.87], "O211": [3.96, 5.3, -3.84], "O267": [-1.95, 4.68, -5.79], "O219": [-4.53, 5.09, -3.82], "O185": [-2.74, -4.56, -5.78], "Al261": [5.44, 4.83, -3.07], "Si215": [4.1, -4.98, -4.84], "Si238": [-5.12, -1.11, -6.72], "Al235": [-3.5, -3.43, -7.06], "O157": [-2.16, -2.97, -8.03], "O154": [-4.85, -1.63, -8.19], "O153": [-4.6, -4.5, -7.98], "Ga139": [-5.11, -1.65, -9.99]}}, "change of HSE06's formation energy in a cell of twice the area, eV": -0.1, "higher_forms_without_the_electronic_search": {"r²SCAN": [{"eV_higher": 0.5, "net_spin_moment_mu_B": 1, "new_bonds_angstrom": {"Si205–N276": 1.75, "Al220–N276": 1.88, "Al223–N276": 1.87}, "broken_bonds_angstrom": {"Al220–O236": 2.61, "Al223–O233": 2.86}}]}}, {"charge": "−1", "formation_energy_eV": {"HSE06": 5.26, "HISS": 5.69, "r²SCAN": 4.69}, "in_HSE06": {"net_spin_moment_mu_B": 0, "atoms": [{"atom": "N276", "bonds_angstrom": {"Si205": 1.647, "Al223": 1.804, "Al220": 1.898}, "bond_angles_degrees": [97.3, 123.5, 128.8], "iao_charge": -1.14}, {"atom": "O154", "bonds_angstrom": {"Si238": 1.588, "Ga139": 1.817}, "bond_angles_degrees": [153.6], "iao_charge": -0.86, "iao_charge_in_the_clean_stack": -0.85}, {"atom": "Al235", "bonds_angstrom": {"O157": 1.718, "O153": 1.793, "O203": 1.822, "O185": 1.863}, "bond_angles_degrees": [96.8, 103.4, 103.8, 110.1, 115.2, 123.5], "iao_charge": 1.34, "iao_charge_in_the_clean_stack": 1.32}, {"atom": "Al174", "bonds_angstrom": {"O270": 1.683, "O250": 1.822, "O171": 1.832, "O266": 1.832}, "bond_angles_degrees": [91.8, 104.0, 108.0, 113.4, 113.5, 124.5], "iao_charge": 1.38, "iao_charge_in_the_clean_stack": 1.35}, {"atom": "O211", "bonds_angstrom": {"Si215": 1.583, "Al261": 1.734}, "bond_angles_degrees": [130.1], "iao_charge": -0.93, "iao_charge_in_the_clean_stack": -0.88}, {"atom": "O219", "bonds_angstrom": {"Al261": 1.702, "Al178": 1.759}, "bond_angles_degrees": [134.3], "iao_charge": -0.94, "iao_charge_in_the_clean_stack": -0.91}, {"atom": "Al222", "bonds_angstrom": {"O263": 1.761, "O216": 1.808, "O267": 1.832, "O248": 1.841}, "bond_angles_degrees": [92.9, 99.6, 101.0, 104.0, 115.7, 138.9], "iao_charge": 1.38, "iao_charge_in_the_clean_stack": 1.36}, {"atom": "Al223", "bonds_angstrom": {"O202": 1.743, "O236": 1.774, "O254": 1.802, "N276": 1.804}, "bond_angles_degrees": [86.2, 100.3, 109.0, 111.2, 122.7, 127.1], "iao_charge": 1.31, "iao_charge_in_the_clean_stack": 1.37}], "new_bonds_angstrom": {"Si205–N276": 1.65, "Al206–O249": 2.06, "O213–Al253": 1.97, "Al220–N276": 1.9, "Al223–N276": 1.8, "Al231–O256": 2.14, "O233–Al253": 1.96}, "broken_bonds_angstrom": {"O154–Al235": 2.52, "Al174–O211": 2.98, "O219–Al222": 2.68, "Al223–O233": 3.2, "Al246–O260": 2.68, "O250–Al253": 3.46}, "largest_move_of_a_host_atom_angstrom": {"within 5 Å": 1.43, "beyond": 0.52}, "localised_orbitals": [{"eV": -0.09, "spin": "both", "filling": 1.0, "share_on_the_near_atoms": 0.59, "largest_shares": {"N276": 0.39}}], "included_correction_for_periodic_images_eV": 0.12, "near_atoms_angstrom": {"N276": [-0.07, 0.05, 0.01], "Si205": [1.34, 0.73, 0.54], "Al223": [-0.47, -0.19, -1.73], "Al220": [-0.98, -1.47, 0.68], "O233": [1.99, 1.61, -0.75], "O242": [0.76, -2.58, 0.38], "O236": [-1.01, -1.88, -1.7], "O213": [2.75, -0.24, 0.43], "O204": [-2.66, -0.88, 0.49], "N6": [1.23, 1.07, 2.34], "N9": [-0.97, -1.26, 2.63], "O254": [0.73, 0.09, -3.05], "Al181": [2.34, -1.98, 0.76], "H166": [-2.0, 1.8, 1.67], "O202": [-1.57, 0.75, -2.69], "Ga27": [0.76, -0.73, 3.21], "O200": [2.62, -1.62, -2.03], "O171": [3.27, 0.85, -2.75], "O266": [1.84, 2.99, -3.28], "O248": [-0.65, 2.89, -4.05], "O263": [-3.37, 2.51, -3.65], "Al174": [3.49, 2.36, -3.76], "Al222": [-2.27, 3.74, -4.25], "O216": [-2.11, 5.22, -3.21], "O250": [5.07, 3.06, -3.18], "O270": [3.64, 2.05, -5.41], "Al178": [-2.98, -4.99, -3.86], "O203": [-4.31, -2.3, -5.88], "O211": [3.97, 5.31, -3.85], "O267": [-1.94, 4.68, -5.79], "O219": [-4.53, 5.12, -3.82], "O185": [-2.74, -4.56, -5.79], "Al261": [5.44, 4.83, -3.07], "Si215": [4.11, -4.96, -4.84], "Si238": [-5.12, -1.1, -6.73], "Al235": [-3.5, -3.43, -7.06], "O157": [-2.16, -2.97, -8.04], "O154": [-4.85, -1.62, -8.2], "O153": [-4.61, -4.49, -7.98], "Ga139": [-5.11, -1.64, -10.0]}}, "change of HSE06's formation energy in a cell of twice the area, eV": 0.01, "higher_forms_without_the_electronic_search": {"r²SCAN": [{"eV_higher": 1.13, "net_spin_moment_mu_B": 0, "new_bonds_angstrom": {"Si205–N276": 1.67, "Al220–N276": 1.85, "Al223–N276": 1.8}, "broken_bonds_angstrom": {"Al220–O236": 2.58, "Al223–O233": 3.0}}]}}], "to_add_to_HSE06's_formation_energies_eV": {"with N from GaN that is in equilibrium with the element Ga": 1.12}, "charges_tried_and_not_held": {"r²SCAN": {"+5": "a hole lay in the stack's own filled states, wholly or in part"}}, "agreement_of_the_functionals": {"formation_energies_of_one_sign": "5 of 5"}, "run_times": ["r²SCAN relaxation in our DFT code (275 atoms): 123 s on 16 vCPUs (AMD EPYC).", "search of the defect's forms with the learned potential PET-MAD, 2 runs (275 atoms): 422 to 661 s each on 16 vCPUs (AMD EPYC).", "r²SCAN single point with a search for lower states in our DFT code (275 atoms): 134 s on 16 vCPUs (AMD EPYC).", "r²SCAN rough single points on the proposed forms in our DFT code, 4 runs (275 atoms): 71 to 221 s each on 16 vCPUs (AMD EPYC 9755).", "r²SCAN relaxation in our DFT code, 43 runs (275 atoms): 10 to 39 s each on one H100.", "relaxations with a learned potential, and not DFT, 5 runs (275 atoms): 9 to 24 s each on one shared H100.", "r²SCAN single point with a search for lower states in our DFT code, 9 runs (275 atoms): 14 to 71 s each on one H100.", "HSE06 relaxation in our DFT code (275 atoms): 426 s on 16 vCPUs (AMD EPYC).", "HSE06 single point with a search for lower states in our DFT code (275 atoms): 43 s on one H200.", "HSE06 relaxation in our DFT code, 10 runs (275 to 550 atoms): 22 to 146 s each on one H100.", "HSE06 single point with a search for lower states in our DFT code, 9 runs (275 atoms): 39 to 168 s each on one H100.", "HISS single point with a search for lower states in our DFT code, 6 runs (275 atoms): 55 to 113 s each on one H100.", "TASK single point with a search for lower states in our DFT code, 5 runs (275 atoms): 13 to 53 s each on one H100.", "TASK single point with a search for lower states in our DFT code (275 atoms): 131 s on 16 vCPUs (AMD EPYC).", "HSE06 relaxation in our DFT code (550 atoms): 34 s on one H200."]}